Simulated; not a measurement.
{"formula": "SrMgSb2", "space_group": "P4/nmm", "property": "electric field gradients and quadrupole couplings", "method": {"name": "r²SCAN+rVV10", "program": "dft", "known_error": "In our tests on 74 crystals, 83 quadrupole couplings of various elements lay typically 10% from the measured ones, and within 25% four times in five, though small ones can be far off."}, "notes": ["The gradients are for atoms at rest. Vzz is the tensor's principal value of largest size. A coupling is the size of eQVzz/h, for the isotope's tabulated quadrupole moment Q (Stone, IAEA, INDC(NDS)-0833, 2021). A site's number counts its element's sites in the structure's order.", "Spin–orbit coupling is left out, which can move the gradients at and beside Sb. In our tests it moved some heavy elements' by next to nothing, and Bi's in Bi₂Se₃ by over half."], "caution": "Some of these results are doubtful; see the notes after them.", "structure": {"origin_choice": 2, "cell": {"a": 4.472, "c": 11.857}, "sites": [["Sr", "2c", 0.25, 0.25, 0.2803], ["Mg", "2a", 0.75, 0.25, 0], ["Sb", "2b", 0.75, 0.25, 0.5], ["Sb", "2c", 0.25, 0.25, 0.8486]], "relaxed_in": "r²SCAN+rVV10", "starting_structure": "a calculated one from the Alexandria database"}, "values": {"sites": {"Sr": {"Vzz_1e21_V_per_m2": 0.31, "asymmetry": 0.0, "isotope": "87Sr", "quadrupole_coupling_size_MHz": 2.31, "highest_NQR_line_MHz": 0.385}, "Mg": {"Vzz_1e21_V_per_m2": 0.03}, "Sb1": {"Vzz_1e21_V_per_m2": -49.8, "asymmetry": 0.0, "Vzz_axis": "along c", "isotope": "121Sb", "quadrupole_coupling_size_MHz": 654, "highest_NQR_line_MHz": 196}, "Sb2": {"Vzz_1e21_V_per_m2": 4.09, "asymmetry": 0.0, "Vzz_axis": "along c", "isotope": "121Sb", "quadrupole_coupling_size_MHz": 53.7, "highest_NQR_line_MHz": 16.1}}}, "ground_state": {"method": "r²SCAN+rVV10", "program": "dft", "energy_above_hull_meV_per_atom": 27, "magnetic_order": "none"}, "notes_on_the_results": {"notes": ["By Löwdin's projections, Sb1's p orbital along the axis of Vzz holds 1.51 electrons, and the two across it 0.96 each on average; Sb2's p orbital along the axis of Vzz holds 1.50 electrons, and the two across it 1.51 each on average. These counts move charge from anions to cations, so they compare only between sites with like neighbours, and to about 0.03 electron. In our tests such counts followed large changes of a gradient, but not always those of about 10%.", "At Sr and Mg, a coarser mesh of k-points may change the gradient by up to a quarter, or by 0.04 × 10²¹ V/m² where it is small.", "At Mg the asymmetry comes out as 0.00, and 25Mg's coupling and highest NQR line as 0.123 and 0.037 MHz. Only Vzz is given as a value, and it shows only that the gradient is near zero, since in a metal so small a one may be mostly the k-mesh's noise.", "The remaining notes are on the crystal's structure and ground state.", "Another structure of this formula, one built by analogy in space group Pnma, lies 6 meV per atom below the crystal."]}, "run_times": {"this_property": ["r²SCAN+rVV10 single point with electric field gradients, 2 runs (8 atoms): 7 s (784 k-points) and 8 s (1,620 k-points) on 16 vCPUs (AMD EPYC).", "r²SCAN+rVV10 single point (8 atoms, 384 k-points): 41 s on 4 vCPUs (Intel Xeon).", "Together these used 6.7 vCPU-minutes."]}}